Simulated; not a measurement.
{"formula": "EuTe", "space_group": "Fm-3m", "property": "the elastic constants, and the bulk, shear and Young's moduli", "method": {"name": "small strains, starting from the crystal as relaxed in vdW-DF3-opt2", "program": "VASP 6.6.1", "run_in": "vdW-DF3-opt2", "as_run": ["VASP strained the relaxed crystal, in vdW-DF3-opt2."], "in_general": "The cell is strained slightly along each independent direction, its atoms are relaxed, and the elastic constants are read from the stresses, in the ground state's own method and magnetic order. The moduli are Hill's means for a dense polycrystal at 0 K. They say how a perfect crystal gives at first, and nothing of when it yields or breaks. Our DFT code, VASP or ABINIT gives the forces and stresses, and our own scripts fit the constants to them. Outside our DFT code they also relax the atoms, and they correct VASP's stress for its cutoff.", "caveats": ["The ground state's runs didn't search the filling of the open d or f shell, so a state of lower energy, perhaps with a gap, may have been missed."]}, "notes": ["VASP strained the relaxed crystal, in vdW-DF3-opt2."], "caution": "Some of these results are doubtful; see the notes after them.", "structure": {"cell": {"a": 6.447}, "sites": [["Eu", "4a", 0, 0, 0], ["Te", "4b", 0.5, 0.5, 0.5]], "relaxed_in": "vdW-DF3-opt2", "starting_structure": "a measured one from the Crystallography Open Database"}, "values": {"bulk_modulus_in_GPa": 38, "shear_modulus_in_GPa": 26, "Young's_modulus_in_GPa": 63}, "notes_on_the_results": {"notes": ["Elastic constants in GPa (atoms relaxed under strains of about 2%): C₁₁ = 107, C₁₂ = 3.6, C₄₄ = 15.7.", "A polycrystal, by Hill's mean: bulk modulus 38.1 GPa, shear modulus 25.9 GPa, Young's modulus 63.4 GPa, Poisson's ratio 0.22. The crystal is so anisotropic that the mean is only a rough guide, since Reuss's and Voigt's bounds put the shear modulus between 21.7 and 30.1 GPa."]}, "run_times": {"this_calculation": ["The learned potential PET-OMat, finite-difference Hessian to precondition DFT's relaxation, 3 runs (2 atoms): 1 s each on 4 vCPUs (AMD EPYC), summing to 3 s.", "VASP, vdW-DF3-opt2 relaxation in a fixed cell for the elastic constants, 3 runs (2 atoms, 18×18×18 k-mesh, spin-polarised, 1 step): 2.1 to 15 min each on 16 vCPUs, summing to 32 min.", "Together these used 8.6 vCPU-hours."]}}